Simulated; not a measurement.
{"formula": "Rb2Pd3ZrS6", "space_group": "Fmmm", "property": "spin–orbit splittings at the band edges", "method": {"name": "r²SCAN with spin–orbit coupling", "program": "dft", "known_error": "In our tests on 11 semiconductors with no atom heavier than tellurium, r²SCAN's split-off energies were typically 5% under the measured ones (in Carrier and Wei, arXiv:cond-mat/0403409), while its gaps are usually too narrow, and its spin splittings have had only one test against measurement (Sakano et al., arXiv:1205.3005)."}, "notes": ["The bands, and so the gap, were made self-consistent with spin–orbit coupling, with no atom moved.", "The crystal has an inversion, which with time reversal keeps every level twofold, so no band's spins are split.", "Coordinates of k are in the reciprocal axes of the conventional cell.", "The remaining notes are on the crystal's structure and ground state.", "The gap in r²SCAN is typically 20 to 30% too narrow, by our tests."], "values": {"r²SCAN_gap_without_the_coupling_eV": 1.42, "r²SCAN_gap_with_the_coupling_eV": 1.42, "valence_top_at": "near k = (0.67, 0, 0)", "conduction_bottom_at": "zone-boundary point k = (0, 1, 1)", "valence_spin_splitting_meV": 0, "valence_spin_splitting_coefficient_α_eV_Å": 0, "conduction_spin_splitting_meV": 0, "conduction_spin_splitting_coefficient_α_eV_Å": 0}, "structure": {"cell": {"a": 9.7, "b": 14.532, "c": 16.763}, "sites": [["Rb", "8f", 0.25, 0.25, 0.25], ["Rb", "8h", 0, 0.1965, 0], ["Pd", "8g", 0.33, 0, 0], ["Pd", "16n", 0.1645, 0, 0.1613], ["Zr", "8i", 0, 0, 0.3328], ["S", "16m", 0, 0.1059, 0.2074], ["S", "32p", 0.1822, 0.1072, 0.396]], "relaxed_in": "r²SCAN", "starting_structure": "a guess, made by putting other elements into another crystal's structure, and relaxing or resizing it with learned potentials"}, "ground_state": {"method": "r²SCAN", "program": "dft", "energy_above_hull_meV_per_atom": 0, "magnetic_order": "none"}, "notes_on_the_results": {"notes": ["Without the coupling, neither edge is a threefold level that lies clear of the other bands, so no split-off energy is given."]}, "run_times": {"this_property": ["r²SCAN+SOC single point with band energies (24 atoms, 16 k-points, with a search for the band edges over many further k-points): 30 s on 16 vCPUs (Intel Xeon)."]}}